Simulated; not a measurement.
{"series": "A free film of polar orthorhombic (Pca2₁) Hf0.5Zr0.5O2 with (110) faces, 8 layers of cations thick, at its crystal's own lattice, with n × (NH3 taken up) on each face of the cell", "what_changes": "the number n", "about": "These values are gathered from the members' own records, and the series may have further members that aren't given here. A pair of members is compared in the methods that have both. The methods disagree on it if two put it in opposite orders, each by more than any stated margin, and it's otherwise too close to tell if one is within that margin. Signs are counted likewise. A percentage is null where the mean size is within the margin. Agreement between methods doesn't show that they're right.", "quantities": [{"quantity": "the mean surface energy of its two faces, against free NH3 at 0 K, in J/m²", "methods_and_checks": ["Single points, in VASP unless another code is named, on r²SCAN+rVV10 structures that the learned potential PET-MAD searched, at 0 K with static nuclei. One-shot HSE06 is HSE06's energy and levels on r²SCAN+rVV10's orbitals, without self-consistency. r²SCAN+rVV10's adsorption energies of water, with no vibrations, against 10 heats measured on oxides' powders: 39% off on average (our mark is 25%), and 10 are too large in size; the changes between them are 59% off (mark 50%), and 26 of 33 go the right way. This missed our marks. r²SCAN+rVV10's adsorption energies of water and ammonia, with no vibrations, against 6 from thermal desorption off single faces of TiO2 and MgO: 24% off on average (our mark is 25%), and 5 are too large in size; the changes between them are 40% off (mark 50%), and 6 of 6 go the right way. This met our marks. r²SCAN+rVV10's surface energies with water, against 7 measured on powders: 62% off on average (our mark is 25%), and 0 are too large in size; the changes between them are 92% off (mark 50%), and 13 of 17 go the right way. This missed our marks. A search with twice the effort, from another seed, found a lower form, by over 0.02 J/m², in 3 of 34 films with an ending or moved ions that keep their phase. The largest gain was 0.09 J/m², or 8% of their mean surface energy. The records give the forms so found, but a film with no such start may have missed as much."], "members": [{"member": "n = 1", "r²SCAN+rVV10": 1.252, "r²SCAN": 1.075, "PBEsol": 0.98, "LDA": 1.046, "one-shot HSE06": 0.97}, {"member": "n = 3", "note": "Some of its molecules are on no cation, and its levels depend on how those are turned, so they aren't compared.", "r²SCAN+rVV10": 0.316, "r²SCAN": 0.283, "PBEsol": 0.187, "LDA": -0.031, "one-shot HSE06": 0.319}], "agreement": {"margin": 0.02, "all methods": {"on_each_member's_sign": {"agree": 1, "disagree": 1}, "on_each_pair's_order": {"agree": 1, "disagree": 0}}, "r²SCAN against r²SCAN+rVV10": {"on_each_member's_sign": {"agree": 2, "disagree": 0}, "on_each_pair's_order": {"agree": 1, "disagree": 0}, "mean_difference": -0.105, "mean_absolute_difference_as_percent_of_the_mean_size": 13.4, "mean_absolute_difference_in_changes_between_members_as_percent_of_their_mean_size": 15.4}, "PBEsol against r²SCAN+rVV10": {"on_each_member's_sign": {"agree": 2, "disagree": 0}, "on_each_pair's_order": {"agree": 1, "disagree": 0}, "mean_difference": -0.201, "mean_absolute_difference_as_percent_of_the_mean_size": 25.6, "mean_absolute_difference_in_changes_between_members_as_percent_of_their_mean_size": 15.3}, "LDA against r²SCAN+rVV10": {"on_each_member's_sign": {"agree": 1, "disagree": 1}, "on_each_pair's_order": {"agree": 1, "disagree": 0}, "mean_difference": -0.276, "mean_absolute_difference_as_percent_of_the_mean_size": 35.3, "mean_absolute_difference_in_changes_between_members_as_percent_of_their_mean_size": 15.1}, "one-shot HSE06 against r²SCAN+rVV10": {"on_each_member's_sign": {"agree": 2, "disagree": 0}, "on_each_pair's_order": {"agree": 1, "disagree": 0}, "mean_difference": -0.14, "mean_absolute_difference_as_percent_of_the_mean_size": 18.2, "mean_absolute_difference_in_changes_between_members_as_percent_of_their_mean_size": 30.4}}}, {"quantity": "the film's energy over the compound's usual crystal, against free NH3 at 0 K, in meV per cation", "methods_and_checks": ["Single points, in VASP unless another code is named, on r²SCAN+rVV10 structures that the learned potential PET-MAD searched, at 0 K with static nuclei. One-shot HSE06 is HSE06's energy and levels on r²SCAN+rVV10's orbitals, without self-consistency. r²SCAN+rVV10's adsorption energies of water, with no vibrations, against 10 heats measured on oxides' powders: 39% off on average (our mark is 25%), and 10 are too large in size; the changes between them are 59% off (mark 50%), and 26 of 33 go the right way. This missed our marks. r²SCAN+rVV10's adsorption energies of water and ammonia, with no vibrations, against 6 from thermal desorption off single faces of TiO2 and MgO: 24% off on average (our mark is 25%), and 5 are too large in size; the changes between them are 40% off (mark 50%), and 6 of 6 go the right way. This met our marks. r²SCAN+rVV10's surface energies with water, against 7 measured on powders: 62% off on average (our mark is 25%), and 0 are too large in size; the changes between them are 92% off (mark 50%), and 13 of 17 go the right way. This missed our marks. A search with twice the effort, from another seed, found a lower form, by over 0.02 J/m², in 3 of 34 films with an ending or moved ions that keep their phase. The largest gain was 0.09 J/m², or 8% of their mean surface energy. The records give the forms so found, but a film with no such start may have missed as much."], "members": [{"member": "n = 1", "r²SCAN+rVV10": 399.0, "r²SCAN": 364.0, "PBEsol": 337.3, "LDA": 344.3, "one-shot HSE06": 345.4}, {"member": "n = 3", "note": "Some of its molecules are on no cation, and its levels depend on how those are turned, so they aren't compared.", "r²SCAN+rVV10": 130.2, "r²SCAN": 136.6, "PBEsol": 109.6, "LDA": 34.9, "one-shot HSE06": 158.4}], "agreement": {"margin": 3.0, "all methods": {"on_each_member's_sign": {"agree": 2, "disagree": 0}, "on_each_pair's_order": {"agree": 1, "disagree": 0}}, "r²SCAN against r²SCAN+rVV10": {"on_each_member's_sign": {"agree": 2, "disagree": 0}, "on_each_pair's_order": {"agree": 1, "disagree": 0}, "mean_difference": -14.3, "mean_absolute_difference_as_percent_of_the_mean_size": 7.8, "mean_absolute_difference_in_changes_between_members_as_percent_of_their_mean_size": 15.4}, "PBEsol against r²SCAN+rVV10": {"on_each_member's_sign": {"agree": 2, "disagree": 0}, "on_each_pair's_order": {"agree": 1, "disagree": 0}, "mean_difference": -41.1, "mean_absolute_difference_as_percent_of_the_mean_size": 15.6, "mean_absolute_difference_in_changes_between_members_as_percent_of_their_mean_size": 15.3}, "LDA against r²SCAN+rVV10": {"on_each_member's_sign": {"agree": 2, "disagree": 0}, "on_each_pair's_order": {"agree": 1, "disagree": 0}, "mean_difference": -75.0, "mean_absolute_difference_as_percent_of_the_mean_size": 28.3, "mean_absolute_difference_in_changes_between_members_as_percent_of_their_mean_size": 15.1}, "one-shot HSE06 against r²SCAN+rVV10": {"on_each_member's_sign": {"agree": 2, "disagree": 0}, "on_each_pair's_order": {"agree": 1, "disagree": 0}, "mean_difference": -12.7, "mean_absolute_difference_as_percent_of_the_mean_size": 15.5, "mean_absolute_difference_in_changes_between_members_as_percent_of_their_mean_size": 30.4}}}, {"quantity": "the energy of the change from the bare film, against free NH3 at 0 K, in eV for each (NH3 taken up)", "methods_and_checks": ["Single points, in VASP unless another code is named, on r²SCAN+rVV10 structures that the learned potential PET-MAD searched, at 0 K with static nuclei. One-shot HSE06 is HSE06's energy and levels on r²SCAN+rVV10's orbitals, without self-consistency. r²SCAN+rVV10's adsorption energies of water, with no vibrations, against 10 heats measured on oxides' powders: 39% off on average (our mark is 25%), and 10 are too large in size; the changes between them are 59% off (mark 50%), and 26 of 33 go the right way. This missed our marks. r²SCAN+rVV10's adsorption energies of water and ammonia, with no vibrations, against 6 from thermal desorption off single faces of TiO2 and MgO: 24% off on average (our mark is 25%), and 5 are too large in size; the changes between them are 40% off (mark 50%), and 6 of 6 go the right way. This met our marks. r²SCAN+rVV10's surface energies with water, against 7 measured on powders: 62% off on average (our mark is 25%), and 0 are too large in size; the changes between them are 92% off (mark 50%), and 13 of 17 go the right way. This missed our marks. A search with twice the effort, from another seed, found a lower form, by over 0.02 J/m², in 3 of 34 films with an ending or moved ions that keep their phase. The largest gain was 0.09 J/m², or 8% of their mean surface energy. The records give the forms so found, but a film with no such start may have missed as much."], "members": [{"member": "n = 1", "r²SCAN+rVV10": -1.632, "r²SCAN": -1.488, "PBEsol": -1.404, "LDA": -1.696, "one-shot HSE06": -1.429}, {"member": "n = 3", "note": "Some of its molecules are on no cation, and its levels depend on how those are turned, so they aren't compared.", "r²SCAN+rVV10": -1.261, "r²SCAN": -1.103, "PBEsol": -1.075, "LDA": -1.39, "one-shot HSE06": -0.975}], "agreement": {"margin": 0.03, "all methods": {"on_each_member's_sign": {"agree": 2, "disagree": 0}, "on_each_pair's_order": {"agree": 1, "disagree": 0}}, "r²SCAN against r²SCAN+rVV10": {"on_each_member's_sign": {"agree": 2, "disagree": 0}, "on_each_pair's_order": {"agree": 1, "disagree": 0}, "mean_difference": 0.151, "mean_absolute_difference_as_percent_of_the_mean_size": 10.4, "mean_absolute_difference_in_changes_between_members_as_percent_of_their_mean_size": 3.8}, "PBEsol against r²SCAN+rVV10": {"on_each_member's_sign": {"agree": 2, "disagree": 0}, "on_each_pair's_order": {"agree": 1, "disagree": 0}, "mean_difference": 0.207, "mean_absolute_difference_as_percent_of_the_mean_size": 14.3, "mean_absolute_difference_in_changes_between_members_as_percent_of_their_mean_size": 11.3}, "LDA against r²SCAN+rVV10": {"on_each_member's_sign": {"agree": 2, "disagree": 0}, "on_each_pair's_order": {"agree": 1, "disagree": 0}, "mean_difference": -0.0965, "mean_absolute_difference_as_percent_of_the_mean_size": 6.7, "mean_absolute_difference_in_changes_between_members_as_percent_of_their_mean_size": 17.5}, "one-shot HSE06 against r²SCAN+rVV10": {"on_each_member's_sign": {"agree": 2, "disagree": 0}, "on_each_pair's_order": {"agree": 1, "disagree": 0}, "mean_difference": 0.244, "mean_absolute_difference_as_percent_of_the_mean_size": 16.9, "mean_absolute_difference_in_changes_between_members_as_percent_of_their_mean_size": 22.4}}}, {"quantity": "the mean surface stress, in N/m", "methods_and_checks": ["Single points, in VASP unless another code is named, on r²SCAN+rVV10 structures that the learned potential PET-MAD searched, at 0 K with static nuclei. One-shot HSE06 is HSE06's energy and levels on r²SCAN+rVV10's orbitals, without self-consistency. It hasn't been checked against measurements. A search with twice the effort, from another seed, found a lower form, by over 0.02 J/m², in 3 of 34 films with an ending or moved ions that keep their phase. The largest gain was 0.09 J/m², or 8% of their mean surface energy. The records give the forms so found, but a film with no such start may have missed as much."], "members": [{"member": "n = 1", "r²SCAN+rVV10": -0.81}, {"member": "n = 3", "note": "Some of its molecules are on no cation, and its levels depend on how those are turned, so they aren't compared.", "r²SCAN+rVV10": -0.7}]}, {"quantity": "the polar shift in the film's middle, as a percentage of the crystal's", "methods_and_checks": ["Single points, in VASP unless another code is named, on r²SCAN+rVV10 structures that the learned potential PET-MAD searched, at 0 K with static nuclei. One-shot HSE06 is HSE06's energy and levels on r²SCAN+rVV10's orbitals, without self-consistency. It hasn't been checked against measurements. A search with twice the effort, from another seed, found a lower form, by over 0.02 J/m², in 3 of 34 films with an ending or moved ions that keep their phase. The largest gain was 0.09 J/m², or 8% of their mean surface energy. The records give the forms so found, but a film with no such start may have missed as much. With hydrogen on the faces, the levels depend on which of several nearly tied arrangements is lowest. In 33 of our first 94 watered films with several forms, those within 0.1 eV of each other differed by over 0.5 eV in the vacuum's step, and by up to 1.9 eV, or 30% of an ionisation energy."], "members": [{"member": "n = 1", "r²SCAN+rVV10": 96.0}, {"member": "n = 3", "note": "Some of its molecules are on no cation, and its levels depend on how those are turned, so they aren't compared.", "r²SCAN+rVV10": 96.0}]}]}